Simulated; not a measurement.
{"formula": "IrTe6I3", "space_group": "R-3c", "property": "orbital make-up of the electronic states", "method": {"name": "r²SCAN+rVV10, with Löwdin's projections of the states", "program": "our DFT code", "known_error": "In our tests on 61 crystals, our DFT code and VASP agreed within 0.05 eV on a centre and 1 point on a share nine times in ten, but another choice of orbitals often changes a share by 10 to 60% of itself, and typically moves a centre by 0.1 eV, or by 0.3 for an early metal's d and 0.7 for a metal's p."}, "notes": ["Our DFT code projects the states on free atoms' orbitals, made orthogonal by Löwdin's method, and our own script averages over energy, so counts and shares are approximate.", "A shell's centre is the mean energy of the middle 80% of its filled states, over all its element's atoms, and its marks are the means around their 10% and 90% points. Its count includes its share of the bonds, so a formally empty shell has one too.", "Energies are from the valence-band top, and states are counted down to −12 eV, or −17 for Te 5s, Te 5p and I 5p. A shell may have gaps between its marks, so its centre is a mean and needn't be a level. Weight in a distant band can pull a mark far out, and the centre too.", "The shares of the highest filled and the lowest empty state are means over any states that are degenerate with them. Those within 0.3 eV can differ, since a flatter band nearby can outweigh that state.", "The rest of the states lies in shells that aren't named, such as most elements' outer s, or in no orbital, as between the atoms. Most metals' empty p shells aren't projected on, so their neighbours' counts and shares take in part of that weight.", "These states are calculated without spin–orbit coupling, which would split I 5p, Ir 5d and Te 5p.", "The remaining notes are on the crystal's structure and ground state.", "Without spin–orbit coupling, a narrow gap in r²SCAN+rVV10 of a compound of Sb, Te, Hg or Tl can be too wide as well as too narrow.", "With spin–orbit coupling a gap in r²SCAN+rVV10 is usually too narrow, so it needn't be nearer the real one than the gap without."], "caution": "The crystal's structure or ground state is in some doubt; see the notes after the results.", "structure": {"cell": {"a": 15.447, "c": 10}, "sites": [["Ir", "6a", 0, 0, 0.25], ["Te", "36f", 0.0684, 0.1632, 0.0959], ["I", "18e", 0.7309, 0, 0.25]], "relaxed_in": "r²SCAN+rVV10", "starting_structure": "a calculated one from the Materials Project"}, "values": {"filled_shells": {"Ir 5d": {"electrons_per_atom": 8.1, "centre_eV": -2.56, "lower_mark_eV": -4.7, "upper_mark_eV": -0.8}, "Te 5s": {"electrons_per_atom": 1.9, "centre_eV": -11.09, "lower_mark_eV": -13.2, "upper_mark_eV": -6.1}, "Te 5p": {"electrons_per_atom": 3.9, "centre_eV": -3.02, "lower_mark_eV": null, "upper_mark_eV": -0.6}, "I 5p": {"electrons_per_atom": 5.3, "centre_eV": -1.88, "lower_mark_eV": -4.2, "upper_mark_eV": -0.5}}, "shares_within_0.3_eV_of_the_valence_band_top_percent": {"Te 5p": 47, "I 5p": 44, "Ir 5d": 3, "Te 5s": 3, "the rest": 2}, "shares_within_0.3_eV_of_the_conduction_band_bottom_percent": {"Te 5p": 70, "I 5p": 21, "Te 5s": 3, "Ir 5d": 1, "the rest": 5}, "shares_of_the_highest_filled_state_percent": {"I 5p": 49, "Te 5p": 40, "Ir 5d": 6, "Te 5s": 4, "the rest": 2}, "shares_of_the_lowest_empty_state_percent": {"Te 5p": 72, "I 5p": 18, "Te 5s": 4, "Ir 5d": 1, "the rest": 5}}, "ground_state": {"method": "r²SCAN+rVV10", "program": "our DFT code", "energy_above_hull_meV_per_atom": 0, "magnetic_order": "none"}, "notes_on_the_results": {"notes": ["Part of Te 5p lies far down, among the s bands, which pull its lower mark down to −6.2 eV, so that isn't given as a value.", "The remaining notes are on the crystal's structure and ground state.", "The ground state's band edges weren't searched for again with spin–orbit coupling, so its gap with that may be too wide."]}, "run_times": {"this_property": ["Our DFT code, r²SCAN+rVV10 single point with density of states (20 atoms, 4×4×4 k-mesh, 7×7×7 k-mesh for the density of states): 53 s on 16 vCPUs (AMD EPYC)."]}}